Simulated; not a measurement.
{"formula": "Rb2HfW3O12", "space_group": "R-3m", "property": "band gap", "method": {"name": "HSE06, without phonons or spin–orbit coupling, but for the values that name the coupling", "program": "dft", "known_error": "In our tests on 25 oxides of early transition metals to which it gave 2 to 4 eV, HSE06 missed the measured gap, mostly an edge of absorption, by 0.4 eV on average, and was usually too wide."}, "notes": ["HSE06's band edges were sought on its k-mesh, at points where the ground state's bands lie at or near their edges, and where its own levels pointed to a narrower gap. So a place that symmetry doesn't fix is usually taken from those bands, and is only rough.", "The change that spin–orbit coupling makes to the gap is from HSE06 made self-consistent with it.", "Coordinates of k are in the reciprocal axes of the conventional cell."], "structure": {"cell": {"a": 7.307, "c": 18.199}, "sites": [["Rb", "6c", 0, 0, 0.3686], ["Hf", "3a", 0, 0, 0], ["W", "9d", 0.5, 0, 0.5], ["O", "18h", 0.123, 0.877, 0.1841], ["O", "18h", 0.1324, 0.8676, 0.9337]], "relaxed_in": "r²SCAN", "starting_structure": "a calculated one from the Alexandria database"}, "values": {"band_gap_eV": 3.97, "gap_type": "indirect", "valence_top_at": "zone-boundary point k = (0, 0.5, 1)", "conduction_bottom_at": "Γ", "least_direct_gap_eV": 4.01, "least_direct_gap_at": "near k = (0.36, 0.36, 0)", "band_gap_with_spin_orbit_eV": 3.76, "least_direct_gap_with_spin_orbit_eV": 3.98}, "ground_state": {"method": "r²SCAN", "program": "dft", "energy_above_hull_meV_per_atom": 13, "band_gap_eV": 3.0, "band_gap_with_spin_orbit_eV": 2.79, "magnetic_order": "none"}, "run_times": {"this_property": ["HSE06 single point with band energies, 2 runs (18 atoms): 23 s (16 k-points, bands at 2 k-points) and 40 s (50 k-points, bands at 5 k-points) on 16 vCPUs (Intel Xeon).", "HSE06+SOC single point with band energies (18 atoms, 16 k-points, bands at 2 k-points): 3.9 min on 16 vCPUs (Intel Xeon).", "Together these used 78 vCPU-minutes."]}}